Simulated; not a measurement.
{"formula": "K3GeSe3", "space_group": "C2/m", "property": "electric field gradients and quadrupole couplings", "method": {"name": "r²SCAN+rVV10", "program": "dft", "known_error": "In our tests on 74 crystals, 83 quadrupole couplings of various elements lay typically 10% from the measured ones, and within 25% four times in five, though small ones can be far off."}, "notes": ["The gradients are for atoms at rest. Vzz is the tensor's principal value of largest size. A coupling is the size of eQVzz/h, for the isotope's tabulated quadrupole moment Q (Stone, IAEA, INDC(NDS)-0833, 2021). A site's number counts its element's sites in the structure's order.", "The remaining notes are on the crystal's structure and ground state.", "The gap in r²SCAN+rVV10 is typically 20 to 30% too narrow, by our tests."], "caution": "The crystal's structure or ground state is in some doubt; see the notes after the results.", "values": {"sites": {"K1": {"Vzz_1e21_V_per_m2": 1.96, "asymmetry": 0.59, "Vzz_axis": "at 81° to its shortest bond (to Se)", "isotope": "39K", "quadrupole_coupling_size_MHz": 2.85, "highest_NQR_line_MHz": 1.51}, "K2": {"Vzz_1e21_V_per_m2": -1.95, "asymmetry": 0.05, "Vzz_axis": "towards a neighbouring Se", "isotope": "39K", "quadrupole_coupling_size_MHz": 2.85, "highest_NQR_line_MHz": 1.42}, "K3": {"Vzz_1e21_V_per_m2": -1.07, "asymmetry": 0.69, "Vzz_axis": "at 83° to its shortest bond (to Se)", "isotope": "39K", "quadrupole_coupling_size_MHz": 1.55, "highest_NQR_line_MHz": 0.836}, "Ge": {"Vzz_1e21_V_per_m2": -4.12, "asymmetry": 0.06, "isotope": "73Ge", "quadrupole_coupling_size_MHz": 19.5, "highest_NQR_line_MHz": 3.25}, "Se1": {"Vzz_1e21_V_per_m2": 33.3, "asymmetry": 0.11}, "Se2": {"Vzz_1e21_V_per_m2": 32.3, "asymmetry": 0.06}}}, "structure": {"cell": {"a": 9.008, "b": 12.758, "c": 8.384, "beta": 116.49}, "sites": [["K", "4e", 0.25, 0.25, 0], ["K", "4h", 0, 0.1617, 0.5], ["K", "4i", 0.2887, 0, 0.3189], ["Ge", "4i", 0.3835, 0, 0.8483], ["Se", "4i", 0.1286, 0, 0.8673], ["Se", "8j", 0.0986, 0.3484, 0.3032]], "relaxed_in": "r²SCAN+rVV10", "starting_structure": "a calculated one from the Materials Project"}, "ground_state": {"method": "r²SCAN+rVV10", "program": "dft", "energy_above_hull_meV_per_atom": 0, "magnetic_order": "none"}, "notes_on_the_results": {"notes": ["The remaining notes are on the crystal's structure and ground state.", "Learned potentials relaxed some other structures of this formula and put them higher, and DFT didn't calculate them, so one may still be lower."]}, "run_times": {"this_property": ["r²SCAN+rVV10 single point with electric field gradients (14 atoms, 84 k-points): 12 s on 16 vCPUs (AMD EPYC)."]}}